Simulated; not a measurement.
{"formula": "Na2PaPuSe4", "space_group": "P2/m", "property": "Bader charges", "method": {"name": "r²SCAN+rVV10, with Bader's analysis of the density", "program": "our DFT code", "known_error": "In our tests on over 100 crystals, our DFT code's and VASP's mean charges of an element differed by 0.01 e in the median, and by about 0.3 e at most, in perchlorates, where our DFT code's match a calculation with all the electrons."}, "notes": ["A Bader charge is not an oxidation state: in a salt it's usually smaller, and in an alloy it also counts how the atoms share the space.", "Our own script averages the atoms' charges, and gives any maximum of the density on a bond between two like atoms of a non-metal or metalloid to those atoms.", "Electrons between the atoms, as in an electride, count as an atom's unless the density has a maximum there.", "The values leave out spin–orbit coupling.", "The remaining notes are on the crystal's structure and ground state.", "Few compounds of Pa have been made, so a missing competing phase is likelier than usual.", "A partly filled 5f shell has several states in r²SCAN, and a calculation can end in one that is up to 0.1 eV per atom above the lowest, with another gap and another ranking of the magnetic orders.", "The ground state's moments on protactinium and plutonium are the spins alone, without the orbital moments that spin–orbit coupling brings. The real moments on protactinium and plutonium, and their order, may be quite different, or they may vanish.", "r²SCAN puts the filled 5f levels of protactinium and plutonium too high and the empty ones too low, which can close a gap, and then makes its magnetic order unreliable.", "r²SCAN+rVV10 can give a metal moments that are too large, or that the real one lacks, and can choose the wrong order."], "caution": "The crystal's structure or ground state is in some doubt; see the notes after the results.", "structure": {"cell": {"a": 7.23, "b": 4.156, "c": 7.342, "beta": 108.96}, "sites": [["Na", "1a", 0, 0, 0], ["Na", "1e", 0.5, 0.5, 0], ["Pa", "1f", 0, 0.5, 0.5], ["Pu", "1g", 0.5, 0, 0.5], ["Se", "2m", 0.2414, 0, 0.7396], ["Se", "2n", 0.2467, 0.5, 0.2593]], "relaxed_in": "r²SCAN+rVV10", "starting_structure": "a calculated one from the Alexandria database"}, "values": {"mean_charges_e": {"Na": 0.86, "Pa": 1.97, "Pu": 1.59, "Se": -1.32}, "mean_basin_volumes_Å3": {"Na": 9.5, "Pa": 22.1, "Pu": 22.0, "Se": 36.4}}, "ground_state": {"method": "r²SCAN+rVV10", "program": "our DFT code", "energy_above_hull_meV_per_atom": 24, "magnetic_order": "ferromagnetic", "kind_of_order_is_decided_in_this_method": false}, "notes_on_the_results": {"notes": ["The remaining notes are on the crystal's structure and ground state.", "The magnetic order is undecided, since the lowest states are too close to rank with confidence."]}, "run_times": {"this_property": ["Our DFT code, r²SCAN+rVV10 single point with Bader charges (8 atoms, 504 k-points, spin-polarised): 2.2 min on 16 vCPUs (Intel Xeon)."]}}